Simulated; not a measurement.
{"formula": "N2S3O", "space_group": "Cc", "property": "effective masses", "method": {"name": "r²SCAN+rVV10 without spin–orbit coupling or phonons, as the bare bands' conductivity masses, averaged over each edge's carriers at 300 K", "program": "The DFT code and BoltzTraP2 26.3.1"}, "notes": ["A carrier's mass is the harmonic mean over directions.", "The distance to the next band is the least at one k-point, among the states within 0.1 eV of the edge.", "Coordinates of k are in the reciprocal axes of the conventional cell.", "The remaining notes are on the crystal's structure and ground state.", "In a crystal of molecules, the gap in r²SCAN+rVV10 was typically 35 to 45% narrower than by G₀W₀ in our tests."], "values": {"electron_mass_mₑ": 12, "electron_masses_by_direction_mₑ": {"at 10° from c": 7.2, "along b": 14, "at 10° from the normal to the bc plane": 21}, "electron_density_of_states_mass_mₑ": 14, "effective_density_of_conduction_states_at_300_K_per_cm3": 1.3e+21, "conduction_bottom_at": "Γ", "distance_to_the_next_conduction_band_eV": 0.05, "hole_mass_mₑ": 6.0, "hole_masses_by_direction_mₑ": {"at 13° from [101]": 3.9, "along b": 6.5, "at 9° from [10−1]": 12}, "hole_density_of_states_mass_mₑ": 7.3, "effective_density_of_valence_states_at_300_K_per_cm3": 4.9e+20, "valence_top_at": "zone-boundary point k = (0, 1, 0)", "distance_to_the_next_valence_band_eV": 0.0}, "structure": {"cell": {"a": 7.597, "b": 9.022, "c": 7.106, "beta": 116.94}, "sites": [["N", "4a", 0, 0.1117, 0], ["N", "4a", 0.2435, 0.2828, 0.951], ["S", "4a", 0.1346, 0.4166, 0.014], ["S", "4a", 0.1475, 0.1223, 0.9026], ["S", "4a", 0.4761, 0.2468, 0.6272], ["O", "4a", 0.4749, 0.0199, 0.3193]], "relaxed_in": "r²SCAN+rVV10", "starting_structure": "a measured one from the Crystallography Open Database"}, "ground_state": {"method": "r²SCAN+rVV10", "program": "dft", "energy_above_hull_meV_per_atom": 386, "magnetic_order": "none"}, "notes_on_the_results": {"on_the_method": {"known_error": "We have no test on crystals of molecules or on bands as narrow as its electrons' and holes', whose masses depend strongly on the functional, and whose real carriers often hop as small polarons."}}, "run_times": {"this_property": ["r²SCAN+rVV10 single point with band energies, 5 runs (12 atoms, 45 k-points): from 12 s (bands at 88 k-points) to 54 s (bands at 320 k-points) on 16 vCPUs (Intel Xeon), summing to 2.0 min.", "r²SCAN+rVV10 single point with band energies (12 atoms, 45 k-points, bands at 2 k-points): 11 s on 4 vCPUs (Intel Xeon).", "BoltzTraP2, band interpolation and Boltzmann transport (12 atoms, 6 bands, 502 irreducible k-points): 7 s on 4 vCPUs (Intel Xeon).", "Together these used 34 vCPU-minutes."]}}